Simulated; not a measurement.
{"material": "amorphous Fe₆₂Zr₂₀P₁₈", "nominal_atomic_percent": {"Fe": 62.0, "P": 18.0, "Zr": 20.0}, "how_its_cells_were_made": "The learned potential PET-OMat-S 1.0 cooled 4 melts of about 100 atoms (starting temperature 2000 to 2100 K) at 22 to 23 K/ps, with its pressure corrected to DFT's, to 45% of their starting temperature, and then to 300 K in a few ps. VASP, in r²SCAN at one k-point, with collinear spin from a ferromagnetic start, then relaxed each glass's atoms and volume at 0 K. So fast a quench leaves more disorder than a real glass has, and the composition may really crystallise or unmix.", "cell": "Number 1 of 4. One cell's values scatter about the glass's.", "atoms_in_the_cell": {"Fe": 62, "P": 18, "Zr": 20}, "structure": {"method": "A learned potential's quench, relaxed in r²SCAN by VASP.", "cubic_cell_side_angstrom": 11.21, "positions_angstrom": {"Fe": [[3.83, 6.29, 3.3], [3.61, 5.01, 1.33], [3.06, 9.12, 10.75], [10.77, 7.85, 2.0], [5.98, 5.81, 8.15], [0.84, 7.89, 9.19], [9.23, 2.03, 10.7], [1.13, 11.16, 5.46], [1.1, 1.59, 7.58], [8.27, 1.41, 8.47], [0.55, 10.3, 7.87], [4.46, 7.53, 7.03], [10.16, 0.57, 6.56], [7.08, 9.95, 3.55], [3.27, 5.23, 5.8], [5.03, 8.1, 9.28], [0.36, 10.8, 2.21], [2.15, 2.61, 1.13], [8.52, 1.53, 4.11], [3.08, 1.96, 9.09], [3.36, 6.18, 8.68], [6.75, 10.64, 9.03], [1.57, 1.25, 3.39], [7.1, 6.77, 10.44], [0.87, 9.15, 0.3], [0.01, 2.39, 5.19], [4.92, 9.68, 2.55], [0.21, 8.62, 6.24], [0.78, 5.37, 9.34], [10.21, 4.44, 10.7], [9.19, 7.22, 5.74], [9.42, 6.25, 9.27], [7.22, 3.8, 7.25], [2.56, 9.3, 6.06], [3.38, 11.07, 4.25], [8.64, 0.15, 2.16], [8.37, 10.84, 10.9], [9.45, 8.4, 10.44], [1.82, 6.86, 7.08], [11.14, 6.72, 11.19], [2.84, 8.97, 8.44], [8.9, 6.16, 0.67], [7.47, 2.06, 1.33], [1.75, 6.72, 1.85], [5.98, 10.95, 0.65], [4.36, 10.93, 9.73], [10.89, 0.16, 11.08], [10.78, 6.09, 7.16], [6.39, 2.44, 5.38], [5.0, 5.49, 10.5], [1.15, 4.69, 0.67], [1.96, 4.0, 7.84], [4.76, 3.98, 3.91], [10.61, 5.28, 2.18], [4.99, 9.24, 5.01], [2.46, 6.73, 10.8], [4.97, 9.95, 7.47], [1.83, 11.04, 9.76], [9.19, 10.33, 8.45], [2.85, 4.26, 10.27], [4.44, 3.99, 8.55], [2.98, 0.11, 7.41]], "P": [[5.13, 4.01, 6.39], [3.55, 2.25, 2.9], [6.85, 9.0, 10.53], [8.4, 5.63, 7.22], [9.29, 6.76, 3.42], [10.5, 0.91, 8.94], [7.44, 8.6, 5.33], [10.59, 0.63, 3.97], [8.76, 3.91, 1.09], [9.95, 9.75, 1.11], [5.83, 7.59, 3.15], [3.19, 7.38, 5.14], [8.53, 2.23, 6.29], [0.8, 4.43, 5.9], [6.86, 1.38, 10.38], [4.95, 0.47, 5.79], [7.12, 3.33, 3.42], [10.09, 8.28, 8.08]], "Zr": [[2.18, 9.04, 3.17], [3.0, 0.11, 1.17], [7.36, 4.01, 9.96], [3.04, 2.35, 5.74], [4.77, 2.65, 0.21], [9.31, 4.4, 4.8], [10.64, 2.42, 1.97], [0.63, 6.72, 4.5], [5.51, 1.68, 8.05], [7.82, 8.41, 1.65], [7.44, 8.14, 7.88], [9.77, 9.38, 4.13], [10.11, 3.53, 7.95], [7.41, 11.01, 6.17], [6.38, 6.09, 5.28], [5.78, 0.97, 3.21], [4.73, 7.67, 0.8], [0.8, 2.57, 10.19], [6.51, 5.28, 1.86], [1.78, 4.19, 3.38]]}}, "density": {"method": "The volume that VASP's r²SCAN gave after the learned potential's quench.", "known_error": "Against 31 measured amorphous metals it was 3% high on average, and its root-mean-square error in a change was 9%.", "g_per_cm3": 6.89}}